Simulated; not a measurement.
{"step": "H2O* → OH* + H*", "covered_by": "Br*, 8 in the cell, or 7.2 a nm²", "face": "Mo(321)", "about": "Part of a network of reactions for the thermal atomic layer deposition of Mo on itself. The slab was cut from the crystal at rev-vdW-DF2's lattice (a = 3.149 Å), and is 8.2 Å thick, with its lowest 45% of atoms held. It has narrow (110) terraces, between close-packed steps. In rev-vdW-DF2's tests of this slab with Cl, CO and an adatom, a finer k-mesh than the energies' moved an energy of adsorption by up to 0.02 eV (0.9%), a wider cell (where the site was the same) by 0.010 eV (0.5%), and more held layers by 0.007 eV (0.4%), where the percentages are of those energies' mean size.", "method": "Plane-wave PAW DFT in our DFT code. rev-vdW-DF2 made the structures and vibrations, from starts that learned potentials proposed, and r²SCAN+rVV10, optB88-vdW and RPBE are single points on those structures. optB88-vdW is close kin to rev-vdW-DF2, so their agreement shows little. RPBE has no dispersion, so it binds large fragments too weakly, to the slab and to each other. A star marks what is adsorbed. Energies are electronic, with no zero-point energy unless they say so. PET-MAD ran with D3 dispersion. The slab is Mo66, with its lowest 30 atoms held, in a cell of 1.11 nm² by 25 Å, with a dipole correction. Its k-mesh is 2×2 shifted for structures and 3×3 for energies, which are extrapolated from a Gaussian smearing of 0.2 eV. Each energy had a search for lower electronic states. rev-vdW-DF2's also tested for a magnet, and the other methods have spin only where it found one. In a bond or a structure the slab's atoms are marked (s) and the layer's (l), and z is from the slab's highest atom under the layer alone. Atoms count as bonded within 1.22 times the sum of their covalent radii plus 0.1 Å, and hollows of different stacking aren't told apart. Wavenumbers are with the slab held still, so by the reduced mass the stretch of a bond to one of its atoms is too low, by up to about half where that atom is much the lighter. The layer is held still too, so the stretch of a heavy atom's bond to one of its light atoms can be several times too low. The layer's copies are spectators, and whatever the equation names is added to them. Every structure has that same count, which stay whole on the slab but are arranged anew, and its energy is taken against the layer alone, as its own search arranged it, which needn't be the lowest way. What is added can squeeze the spectators into the rest of a small cell, which can cost more than on a wide face at this coverage. Only a metal atom that is added, bare or in a complex, may bond to spectators, and not if one of its ligands is their like. Any other bond to one counts as another species, and so as another step. Whether such a layer would form, or last at a process's temperature, isn't tested here. Each reactant and product is at its lowest found, in a cell of its own with the whole layer.", "the_layer_alone_in_rev-vdW-DF2": {"copies_by_their_bonds": {"Br to 3 Mo": 5, "Br to 2 Mo": 3}}, "search": "The learned potential PET-MAD began 18 scans and 40 guesses with the bonds half made, tried tops in 64 further arrangements of the spectators, and refined the lowest. DFT tried 3 of its lowest paths, and a lower one may exist. Moves between sites, of the spectators too, are taken to be faster than the step.", "known_errors": ["Against 15 barriers of small molecules on Ru, Rh, Ir and NiAl, derived from measurements (three are those of functionals that match molecular beams, one of them RPBE), the mean absolute error was 0.41 eV (46% of the mean size) in rev-vdW-DF2, 0.50 (55%) in r²SCAN+rVV10, 0.35 (39%) in optB88-vdW and 0.16 (18%) in RPBE. On average rev-vdW-DF2 put the 7 from the gas 0.56 eV (77%) too low, the 5 splittings on the surface 0.29 eV (31%) too low and the 3 recombinations 0.28 eV (22%) too high. In rev-vdW-DF2, 29 differences between them of over 0.2 eV (0.87 on average) were 58% off, and 86% had the right sign. So rev-vdW-DF2 missed our pass mark (0.2 eV and 25%, with differences under 50% off and 85% right in sign). RPBE met it. Trends between faces are barely tested. No measured case had a halogen, a precursor or a large ligand, or was on Mo or a silicide.", "That check is of clean faces. Among spectators only two values were checked, water's binding among O on Ru and CO's barrier to burning among O on Rh (with 0.44 of a layer, against the measured 0.5), and the mean absolute error was 0.18 eV (20% of the mean size) in rev-vdW-DF2, 0.33 (37%) in r²SCAN+rVV10, 0.18 (21%) in optB88-vdW and 0.27 (30%) in RPBE. These are too few for a pass.", "A lower arrangement may exist. A fragment that is no step's reactant has seldom had such a start.", "Of 161 random states and tops on covered faces, a search twice as long from another seed found one lower by over 0.1 eV for 29 (18%), by 1.12 eV at most, and only a higher one for 25. It found one for 1 of the 2 that had none.", "In 14 random cases with no spin in the narrower cells, VASP's r²SCAN+rVV10 gave the saddles' heights over their two ends within 0.008 eV of this program's on average (1.0% of their mean size), and 0.04 eV at worst."], "outcome": "The top is a saddle that was converged on DFT's forces, with a negative curvature along its mode. DFT relaxations from its two sides gave the structures before and after it. Those could stop at 0.05 eV/Å, so either may be a shelf and no true minimum.", "top_above_the_reactants_eV": {"covered": {"rev-vdW-DF2": 0.53, "r²SCAN+rVV10": 0.57, "optB88-vdW": 0.57, "RPBE": 0.65, "range": "0.12 eV, 21% of their mean size (0.04 eV without RPBE)"}, "clean": {"rev-vdW-DF2": 0.36, "r²SCAN+rVV10": 0.39, "optB88-vdW": 0.38, "RPBE": 0.54}}, "top_above_the_free_molecule_eV": {"covered": {"rev-vdW-DF2": -0.17, "r²SCAN+rVV10": -0.26, "optB88-vdW": -0.15, "RPBE": 0.52, "range": "0.78 eV, 284% of their mean size (0.11 eV without RPBE)", "signs": "differ, but only by RPBE's"}, "clean": {"rev-vdW-DF2": -0.49, "r²SCAN+rVV10": -0.58, "optB88-vdW": -0.47, "RPBE": 0.07}}, "top_above_the_products_eV": {"covered": {"rev-vdW-DF2": 1.77, "r²SCAN+rVV10": 1.97, "optB88-vdW": 1.82, "RPBE": 1.66, "range": "0.31 eV, 17% of their mean size (0.20 eV without RPBE)"}, "clean": {"rev-vdW-DF2": 2.08, "r²SCAN+rVV10": 2.3, "optB88-vdW": 2.15, "RPBE": 2.2}}, "reaction_energy_eV": {"covered": {"rev-vdW-DF2": -1.24, "r²SCAN+rVV10": -1.4, "optB88-vdW": -1.25, "RPBE": -1.01, "range": "0.39 eV, 32% of their mean size (0.16 eV without RPBE)", "signs": "agree"}, "clean": {"rev-vdW-DF2": -1.72, "r²SCAN+rVV10": -1.91, "optB88-vdW": -1.76, "RPBE": -1.67}}, "rise_of_the_top_from_the_clean_face_eV": {"rev-vdW-DF2": 0.33, "r²SCAN+rVV10": 0.32, "optB88-vdW": 0.31, "RPBE": 0.46, "range": "0.15 eV, 42% of their mean size (0.02 eV without RPBE)", "signs": "agree"}, "rates": {"about": "By transition-state theory, at kT/h over the highest in free energy of the top and the two sides, with no tunnelling, diffusion or count of equivalent paths. Where two fragments meet, a constant is per site, and is to be multiplied by both coverages. The adsorbate's atoms vibrate harmonically on a rigid slab, with imaginary modes and those under 50 cm⁻¹ raised to that, which understates the entropy of what is loosely bound. They leave out the layer's own vibrations and the entropy of its arrangements.", "°C": [200, 300, 400], "forward": {"rev-vdW-DF2_zero_point_change_to_the_top_eV": -0.19, "rev-vdW-DF2_prefactor_over_the_top_at_300_°C_per_s": "2.8e+12", "log10_rate_constant_per_s": {"rev-vdW-DF2": [8.8, 9.4, 9.9], "r²SCAN+rVV10": [8.3, 9.1, 9.6], "optB88-vdW": [8.3, 9.1, 9.6], "RPBE": [7.4, 8.3, 9.0], "range": [1.4, 1.1, 0.9], "range_without_RPBE": [0.5, 0.3, 0.3]}}, "backward": {"rev-vdW-DF2_zero_point_change_to_the_top_eV": -0.1, "rev-vdW-DF2_prefactor_over_the_top_at_300_°C_per_s": "2.4e+13", "log10_rate_constant_per_s": {"rev-vdW-DF2": [-4.5, -1.3, 1.0], "r²SCAN+rVV10": [-6.7, -3.1, -0.6], "optB88-vdW": [-5.1, -1.8, 0.6], "RPBE": [-3.4, -0.4, 1.8], "range": [3.3, 2.7, 2.4], "range_without_RPBE": [2.2, 1.8, 1.6]}}, "from_the_gas": {"about": "Of an ideal gas that is trapped at every collision, and then either leaves or takes this step, on 15 sites a nm². It assumes a free way to where the path begins, which may be a ready hole in the layer, so the real chance may be orders of magnitude lower.", "collisions_per_site_and_s_at_10_Pa": [19000.0, 17000.0, 16000.0], "log10_chance_per_collision_if_the_way_in_is_free": {"rev-vdW-DF2": [-0.5, -0.8, -1.0], "r²SCAN+rVV10": [-0.1, -0.2, -0.5], "optB88-vdW": [-0.5, -0.9, -1.1], "RPBE": [-7.6, -6.8, -6.1], "range": [7.5, 6.6, 5.6], "range_without_RPBE": [0.4, 0.7, 0.6]}}}, "in_rev-vdW-DF2": {"apart": {"H2O*": "O to 1 Mo", "H*": "H to 3 Mo", "OH*": "O to 3 Mo"}, "along_the_path": {"before": {"eV_against_the_top_on_the_structures_mesh": -0.36, "parting_O1–H3_Å": 0.99, "bonded": "O to 1 Mo"}, "top": {"eV_against_the_top_on_the_structures_mesh": 0.0, "parting_O1–H3_Å": 1.29, "bonded": "O to 2 Mo"}, "after": {"eV_against_the_top_on_the_structures_mesh": -1.32, "parting_O1–H3_Å": 2.7, "bonded": "O to 2 Mo; H to 3 Mo"}}, "at_the_top": {"bonds_to_the_slab_Å": {"O1–Mo(s)": [2.23, 2.33]}, "own_bonds_Å": {"O1–H2": 0.98}, "bader_charge_e": -0.42, "bader_charges_e": {"O1": -1.13, "H2": 0.56, "H3": 0.15}, "work_function_eV": {"the_layer_alone": 4.8, "with_it": 4.71}, "wavenumbers_cm-1": "1371i 222 231 377 509 612 700 1140 3490", "to_the_nearest_spectators_Å": ["O1–Br(l) 3.24", "H3–Br(l) 3.35", "O1–Br(l) 3.37"], "structure_Å": "O1 0.00 0.00 1.07; H2 0.04 0.12 2.04; H3 0.73 0.83 0.39; Mo(s) 0.00 -1.95 -0.03; Mo(s) -2.07 -0.08 -0.01; Br(l) -2.68 1.54 2.04; Br(l) 0.11 3.95 1.45; Br(l) 0.84 -3.04 2.26"}}, "doubts": ["The barrier to getting through the layer from the gas has no estimate here, and may be what limits this step."], "run_times": ["a search for a fragment's layers with the learned potential PET-MAD (80 atoms): 1,200 s on 16 vCPUs (AMD EPYC).", "anneals by molecular dynamics, and relaxations with a learned potential, and not DFT (74 atoms): 99 s on one shared H100.", "relaxations with a learned potential, and not DFT (74 atoms): 1 s on one shared H100.", "rev-vdW-DF2 relaxation of a slab in our DFT code, 4 runs (74 atoms): 63 to 146 s each on 16 vCPUs (AMD EPYC, Intel Xeon).", "rev-vdW-DF2 single point on a slab in our DFT code, with a search for lower electronic states, 3 runs (74 to 77 atoms): 50 to 404 s each on 16 vCPUs (AMD EPYC, Intel Xeon).", "a search for a fragment's poses with the learned potential PET-MAD (69 atoms): 110 s on 16 vCPUs (AMD EPYC).", "a search for a step's saddles with the learned potential PET-MAD, 2 runs (69 to 77 atoms): 572 to 952 s each on 16 vCPUs (AMD EPYC).", "a search for a fragment's poses among spectators with the learned potential PET-MAD (77 atoms): 272 s on 16 vCPUs (AMD EPYC).", "rev-vdW-DF2 search for a saddle and its ends in our DFT code, with the learned potential PET-MAD choosing the steps (77 atoms): 920 s on 16 vCPUs (Intel Xeon).", "r²SCAN+rVV10 single point on a slab in our DFT code, with a search for lower electronic states, 2 runs (74 to 77 atoms): 234 to 266 s each on 16 vCPUs (AMD EPYC, Intel Xeon).", "optB88-vdW single point on a slab in our DFT code, with a search for lower electronic states, 2 runs (74 to 77 atoms): 54 to 78 s each on 16 vCPUs (AMD EPYC).", "RPBE single point on a slab in our DFT code, with a search for lower electronic states, 2 runs (74 to 77 atoms): 45 to 71 s each on 16 vCPUs (AMD EPYC).", "rev-vdW-DF2 force constants of an adsorbate by finite differences in our DFT code (77 atoms): 304 s on 16 vCPUs (AMD EPYC)."]}